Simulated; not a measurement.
{"formula": "SiS2", "space_group": "Pna2_1", "property": "band gap", "method": {"name": "HSE06, without phonons or spin–orbit coupling, but for the values that name the coupling", "program": "dft", "known_error": "In our tests on crystals other than halides to which it gave 4 to 6 eV, HSE06 missed 14 measured band gaps by 0.4 eV on average, nearly always too narrow, and 28 edges of absorption by as much, either way."}, "notes": ["HSE06's band edges were sought on its k-mesh, at points where the ground state's bands lie at or near their edges, and where its own levels pointed to a narrower gap. So a place that symmetry doesn't fix is usually taken from those bands, and is only rough.", "Coordinates of k are in the reciprocal axes of the conventional cell."], "caution": "The crystal's structure or ground state is in some doubt; see the notes after the results.", "values": {"band_gap_eV": 4.18, "gap_type": "indirect", "valence_top_at": "zone-boundary point k = (0, 0.5, 0.5)", "conduction_bottom_at": "near k = (0.08, 0, 0.36)", "least_direct_gap_eV": 4.31, "least_direct_gap_at": "near k = (0, 0.01, 0.36)", "band_gap_with_spin_orbit_eV": 4.17}, "structure": {"cell": {"a": 5.886, "b": 7.792, "c": 5.796}, "sites": [["Si", "4a", 0.0685, 0.1247, 0], ["S", "4a", 0.0473, 0.1152, 0.3699], ["S", "4a", 0.0858, 0.6432, 0.385]], "relaxed_in": "r²SCAN", "starting_structure": "a calculated one from the Open Quantum Materials Database"}, "ground_state": {"method": "r²SCAN", "program": "dft", "energy_above_hull_meV_per_atom": 49, "band_gap_eV": 3.51, "magnetic_order": "none"}, "notes_on_the_results": {"notes": ["The gap with spin–orbit coupling is HSE06's, less the 0.01 eV that the coupling takes from the gap in r²SCAN on this structure.", "The remaining notes are on the crystal's structure and ground state.", "The crystal lies 49 meV per atom above another structure of this formula, one built by analogy with a form of GeS₂, in space group P2_1/c, whose strongest bonds, judged by their lengths, form layers.", "Another structure of this formula, a measured one (COD 1010272) in space group Ibam, whose strongest bonds, judged by their lengths, form chains, lies 48 meV per atom below the crystal."]}, "run_times": {"this_property": ["HSE06 single point with band energies (12 atoms, 24 k-points, bands at 9 k-points): 16 s on 16 vCPUs (AMD EPYC).", "r²SCAN+SOC single point with band energies (12 atoms, 36 k-points, with a search for the band edges over many further k-points): 30 s on 16 vCPUs (AMD EPYC).", "Together these used 12 vCPU-minutes.", "Of these, the runs added for a study of the band edges with spin–orbit coupling (methods run: r²SCAN+SOC) used 8.0 vCPU-minutes.", "A calculation may also rest on runs that weren't added for it."]}}